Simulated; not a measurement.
{"formula": "Cu2CdGeSe4", "space_group": "I-42m", "property": "point defect", "of": {"defect": "Cu vacancy"}, "method": {"name": "DD-RSH-CAM supercell at one k-point, with the atoms held where r²SCAN left them after a search in PBEsol, and corrected for its size", "program": "VASP 6.6.1, with our DFT code for the band gap and the permittivities, and pydefect 0.10.1 for the correction", "known_error": "This sort of defect wasn't checked systematically, but donors' levels deeper than 0.1 eV were 0.4 eV from measured ones on average, and anion vacancies' 0.2 eV."}, "notes": ["Those differ slightly, which adds to the error of any difference between the runs, and can by itself fail a check.", "A shallow level's depth isn't the hybrid's own, since the model takes its mass and permittivity from the study in r²SCAN.", "The remaining notes are on the crystal's structure and ground state.", "r²SCAN puts Cu's and Ag's filled d levels too high, so such a compound's gap is typically 0.6 to 1.1 eV too narrow, and can close."], "caution": "Some of these results are doubtful; see the notes after them.", "structure": {"cell": {"a": 5.773, "c": 11.081}, "sites": [["Cu", "4d", 0, 0.5, 0.25], ["Cd", "2a", 0, 0, 0], ["Ge", "2b", 0, 0, 0.5], ["Se", "8i", 0.2307, 0.2307, 0.3648]], "relaxed_in": "r²SCAN", "starting_structure": "a calculated one from the Materials Project"}, "values": {"host_band_gap_eV": 1.21, "stable_charges": [0, -1], "transition_levels": [{"charges": "0/-1", "above_valence_band_eV": 0.05, "below_conduction_band_eV": 1.16, "kind": "shallow acceptor"}]}, "ground_state": {"method": "r²SCAN", "program": "our DFT code", "energy_above_hull_meV_per_atom": 3, "magnetic_order": "none"}, "notes_on_the_results": {"notes": ["Charges from +1 to −1 were calculated, in a supercell of 48 atoms whose images lie 10.7 Å apart. There, at one mean-value k-point, away from Γ, VASP relaxed six defect structures with PBEsol, and then, with r²SCAN, the best at each charge that the defect held. A relaxation stops, often at its first step in the second functional, once it is predicted to gain under 4 meV more in the first or 8 meV in the second, and that gain is counted. One that runs out of steps may have up to 50 meV left. The size correction (after Kumagai and Oba) uses a static permittivity of 13.2 to 13.5 by axis, from our DFT code's perturbation theory with r²SCAN. That functional gives this crystal a direct gap of only 0.16 eV, so the permittivity is a rough one, from a coarse k-mesh that avoids the points of high symmetry.", "VASP then ran DD-RSH-CAM on two of the defect's structures and on the perfect cell, with the atoms held. Those are the states that were stable in r²SCAN or might become so, and the hybrid hasn't tested any other charge. The valence-band top is the perfect cell's highest level, moved by r²SCAN's step from its k-point to the true top, and the gap of 1.2 eV is DD-RSH-CAM's by our DFT code. DD-RSH-CAM's share of exact exchange falls from 100% at short range to 8% at long range, which is the inverse of the crystal's electronic permittivity, and is half way between at 0.4 Å. In our tests DD-RSH-CAM gives Cu₂O its measured gap, but makes those of CuCl, CuBr and CuI 0.5 to 0.8 eV too wide.", "As the Fermi level rises through the gap, the defect's charge goes from 0 to −1. (0/−1) is shallow: no deeper state of its hole was found, and a hydrogen-like model with a calculated band mass of 0.65 free-electron masses binds it by roughly 0.05 eV. No positive state was found to be stable in the gap.", "Counting from the valence-band top, the study from r²SCAN's energies, in HSE06's gap of 0.8 eV, has (0/−1) shallow, about 0.05 eV from the valence-band top by a hydrogen-like model.", "At a charge of −1, its 4 nearest Se (at first 2.41 Å away) move about 0.1 Å inwards.", "In DD-RSH-CAM some of the charge is in a band at a charge of 0, so that state is left out.", "These further numbers aren't settled. A state at a charge of 0 isn't counted, since some of the charge is in a band. If it is counted, then by DD-RSH-CAM's own states, at 0 and −1, (0/−1) lies 0.15 eV above the valence-band top. The energy of so spread a hole depends on the cell. At its one k-point, the perfect crystal's highest filled level lies 0.11 eV below the valence-band top, and the hole gains up to 0.14 eV by exchange with itself.", "The remaining notes are on the crystal's structure and ground state.", "An estimate puts this formula's other structure higher. It rests on a stored DFT result in our DFT code's r²SCAN+rVV10, shifted by a fit to the scale of our DFT code's r²SCAN. Only the shift depends on a structure that a learned potential relaxed."]}, "run_times": {"this_property": ["Our DFT code, r²SCAN DFPT permittivity and Born charges with their ground state (8 atoms, 200 k-points, 10×10×10 k-mesh for the density and further k-points of its own for the field's response): 74 s on 16 vCPUs (AMD EPYC).", "Our DFT code, RPA@r²SCAN dielectric matrix at one q-point with its ground state (8 atoms, 4 k-points, 770 empty bands, 150 eV screening cutoff): 24 s on 16 vCPUs (AMD EPYC).", "Our DFT code, DD-RSH-CAM single point (8 atoms, 75 k-points): 71 s on 16 vCPUs (AMD EPYC).", "Our DFT code, DD-RSH-CAM's screened stand-in single point with band energies (8 atoms, 75 k-points, bands at 1 k-point): 77 s on 16 vCPUs (AMD EPYC).", "Our DFT code, r²SCAN single point (8 atoms, 75 k-points): 8 s on 4 vCPUs (AMD EPYC).", "Our DFT code, HSE06 single point with band energies, 2 runs (8 atoms, 75 k-points): 41 s (bands at 1 k-point) and 57 s (bands at 3 k-points) on 16 vCPUs (AMD EPYC).", "Our DFT code, HSE06 single point (8 atoms, 75 k-points): 34 s on 16 vCPUs (AMD EPYC).", "Our DFT code, r²SCAN single point with band energies (8 atoms, 5×5×5 k-mesh, bands at 4 k-points): 15 s on 4 vCPUs (AMD EPYC).", "Our DFT code, r²SCAN DFPT permittivity and Born charges with their ground state (8 atoms, 75 k-points): 18 min on 4 vCPUs (AMD EPYC).", "Our DFT code, r²SCAN DFPT Γ-point phonons with their ground state (8 atoms, 75 k-points): 13 min on 16 vCPUs (AMD EPYC).", "pydefect, finite-size charge corrections, 6 runs: 2 to 3 s each on 4 vCPUs (AMD EPYC), summing to 13 s.", "Its runs, timed or not, include those on the perfect crystal, and the semilocal search for the defect's structures."]}}